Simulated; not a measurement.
{"series": "Binding of Br⁻, to give M(II) with 2 × bromide, at a net charge of 0", "what_changes": "the element M", "about": "These values are gathered from the members' own records, and the series may have further members that aren't given here. A pair of members is compared in the methods that have both. The methods disagree on it if two put it in opposite orders, each by more than any stated margin, and it's otherwise too close to tell if one is within that margin. Signs are counted likewise. A percentage is null where the mean size is within the margin. Agreement between methods doesn't show that they're right.", "quantities": [{"quantity": "log₁₀ K of binding, with 12 outer waters", "methods_and_checks": ["Single points in def2-TZVPD and SMD water, with any CCSD(T) in a local approximation (DLPNO) and near its basis limit, on B3LYP-D4's structures and vibrations of the lowest forms that a learned potential proposed, at 25 °C. Any CCSD(T) has ωB97M-V's outer waters. All methods share their arrangements, which scatter by about 6 kJ/mol a solute, so small differences between members may be chance. Against 553 binding constants that were measured, or follow from measured constants, ωB97M-V's values with 12 outer waters were 2.5 powers of ten off on average (50% of their mean size), with a mean error of +1.8. The other methods' average misses were: PBE0-D3(BJ) 3.3, r²SCAN-D4 2.9, CCSD(T) 2.5 (on 131). Between like-charged cases that differ only in the ion or the ligand, the 2741 changes were off by 67% of their measured mean size, and 92% of the 1754 of a power of ten or more had the right sign. Within one oxidation state, the 2708 changes were off by 67% of their measured mean size, and 92% of the 1736 of a power of ten or more had the right sign. The check of ωB97M-V, whose marks were 2 powers of ten, 50% and 85%, was missed."], "members": [{"member": "Co", "note": "[CoBr(H₂O)₅]⁺ + Br⁻ ⇌ [CoBr₂(H₂O)₄] + H₂O.", "ωB97M-V": -2.8, "PBE0-D3(BJ)": -2.2, "r²SCAN-D4": -3.1}, {"member": "Ni", "note": "[NiBr(H₂O)₅]⁺ + Br⁻ ⇌ [NiBr₂(H₂O)₄] + H₂O.", "ωB97M-V": -2.2, "PBE0-D3(BJ)": -1.7, "r²SCAN-D4": -2.8}, {"member": "Cu", "note": "[CuBr(H₂O)₄]⁺ + Br⁻ ⇌ [CuBr₂(H₂O)₃] + H₂O.", "ωB97M-V": 0.5, "PBE0-D3(BJ)": 1.1, "r²SCAN-D4": 0.9}, {"member": "Zn", "note": "[ZnBr(H₂O)₅]⁺ + Br⁻ ⇌ [ZnBr₂(H₂O)₂] + 3 H₂O. Its record lists a doubt.", "ωB97M-V": 0.8, "PBE0-D3(BJ)": 4.4, "r²SCAN-D4": 1.1, "CCSD(T)": 4.4}], "agreement": {"margin": 0.5, "all methods": {"on_each_member's_sign": {"agree": 3, "disagree": 0, "too_close_to_tell": 1}, "on_each_pair's_order": {"agree": 4, "disagree": 0, "too_close_to_tell": 2}}, "PBE0-D3(BJ) against ωB97M-V": {"on_each_member's_sign": {"agree": 3, "disagree": 0, "too_close_to_tell": 1}, "on_each_pair's_order": {"agree": 4, "disagree": 0, "too_close_to_tell": 2}, "mean_difference": 1.33, "mean_absolute_difference_as_percent_of_the_mean_size": 84.1, "mean_absolute_difference_in_changes_between_members_as_percent_of_their_mean_size": 68.9}, "r²SCAN-D4 against ωB97M-V": {"on_each_member's_sign": {"agree": 3, "disagree": 0, "too_close_to_tell": 1}, "on_each_pair's_order": {"agree": 4, "disagree": 0, "too_close_to_tell": 2}, "mean_difference": -0.05, "mean_absolute_difference_as_percent_of_the_mean_size": 25.4, "mean_absolute_difference_in_changes_between_members_as_percent_of_their_mean_size": 26.7}}}, {"quantity": "log₁₀ K of binding, with no outer waters", "methods_and_checks": ["Single points in def2-TZVPD and SMD water, with any CCSD(T) in a local approximation (DLPNO) and near its basis limit, on B3LYP-D4's structures and vibrations of the lowest forms that a learned potential proposed, at 25 °C. Each species' form was chosen by ωB97M-V, allowing for outer waters, and so needn't be its lowest without them, or in another method. Against 553 binding constants that were measured, or follow from measured constants, ωB97M-V's values with no outer waters were 9.3 powers of ten off on average (185% of their mean size), with a mean error of +9.3. The other methods' average misses were: PBE0-D3(BJ) 10.0, r²SCAN-D4 10.1, LC-ωPBE-D3(BJ) 10.4, CCSD(T) 9.1 (on 188). Between like-charged cases that differ only in the ion or the ligand, the 2741 changes were off by 121% of their measured mean size, and 93% of the 1754 of a power of ten or more had the right sign. Within one oxidation state, the 2708 changes were off by 120% of their measured mean size, and 93% of the 1736 of a power of ten or more had the right sign. The check of ωB97M-V, whose marks were 2 powers of ten, 50% and 85%, was missed."], "members": [{"member": "Co", "note": "[CoBr(H₂O)₅]⁺ + Br⁻ ⇌ [CoBr₂(H₂O)₄] + H₂O.", "ωB97M-V": 4.3, "PBE0-D3(BJ)": 4.9, "r²SCAN-D4": 4.8, "LC-ωPBE-D3(BJ)": 5.0}, {"member": "Ni", "note": "[NiBr(H₂O)₅]⁺ + Br⁻ ⇌ [NiBr₂(H₂O)₄] + H₂O.", "ωB97M-V": 3.9, "PBE0-D3(BJ)": 4.6, "r²SCAN-D4": 4.5, "LC-ωPBE-D3(BJ)": 4.6}, {"member": "Cu", "note": "[CuBr(H₂O)₄]⁺ + Br⁻ ⇌ [CuBr₂(H₂O)₃] + H₂O.", "ωB97M-V": 6.3, "PBE0-D3(BJ)": 7.1, "r²SCAN-D4": 7.3, "LC-ωPBE-D3(BJ)": 7.2}, {"member": "Zn", "note": "[ZnBr(H₂O)₅]⁺ + Br⁻ ⇌ [ZnBr₂(H₂O)₂] + 3 H₂O. Its record lists a doubt.", "ωB97M-V": 9.1, "PBE0-D3(BJ)": 11.0, "r²SCAN-D4": 8.7, "LC-ωPBE-D3(BJ)": 11.9, "CCSD(T)": 12.7}], "agreement": {"margin": 0.5, "all methods": {"on_each_member's_sign": {"agree": 4, "disagree": 0}, "on_each_pair's_order": {"agree": 5, "disagree": 0, "too_close_to_tell": 1}}, "PBE0-D3(BJ) against ωB97M-V": {"on_each_member's_sign": {"agree": 4, "disagree": 0}, "on_each_pair's_order": {"agree": 5, "disagree": 0, "too_close_to_tell": 1}, "mean_difference": 1.0, "mean_absolute_difference_as_percent_of_the_mean_size": 16.9, "mean_absolute_difference_in_changes_between_members_as_percent_of_their_mean_size": 22.7}, "r²SCAN-D4 against ωB97M-V": {"on_each_member's_sign": {"agree": 4, "disagree": 0}, "on_each_pair's_order": {"agree": 5, "disagree": 0, "too_close_to_tell": 1}, "mean_difference": 0.425, "mean_absolute_difference_as_percent_of_the_mean_size": 10.6, "mean_absolute_difference_in_changes_between_members_as_percent_of_their_mean_size": 24.4}, "LC-ωPBE-D3(BJ) against ωB97M-V": {"on_each_member's_sign": {"agree": 4, "disagree": 0}, "on_each_pair's_order": {"agree": 5, "disagree": 0, "too_close_to_tell": 1}, "mean_difference": 1.28, "mean_absolute_difference_as_percent_of_the_mean_size": 21.6, "mean_absolute_difference_in_changes_between_members_as_percent_of_their_mean_size": 36.9}}}, {"quantity": "the product's shortest bond from the centre to that ligand, in Å", "methods_and_checks": ["B3LYP-D4 in C-PCM water, with no outer waters. Each species' form was chosen by ωB97M-V, allowing for outer waters, and so needn't be its lowest without them, or in another method."], "members": [{"member": "Co", "note": "In [CoBr₂(H₂O)₄].", "B3LYP-D4": 2.577}, {"member": "Ni", "note": "In [NiBr₂(H₂O)₄].", "B3LYP-D4": 2.55}, {"member": "Cu", "note": "In [CuBr₂(H₂O)₃].", "B3LYP-D4": 2.456}, {"member": "Zn", "note": "In [ZnBr₂(H₂O)₂].", "B3LYP-D4": 2.382}]}]}